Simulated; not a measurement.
{"formula": "Ba2Sn", "space_group": "Pnma", "property": "point defect", "of": {"defect": "N on Sn's site"}, "method": {"name": "r²SCAN supercell at one k-point, searched from several starting structures in PBEsol, corrected for its size, and set against HSE06's band edges", "program": "VASP 6.6.1, with our DFT code for the band edges and the permittivity, and pydefect 0.10.1 for the correction"}, "notes": ["N₂ is taken as no richer than at 1000 K and 1 bar, and all else is at 0 K."], "caution": "Some of these results are doubtful; see the notes after them.", "structure": {"cell": {"a": 8.816, "b": 5.672, "c": 10.656}, "sites": [["Ba", "4c", 0.0202, 0.25, 0.178], ["Ba", "4c", 0.1533, 0.25, 0.5795], ["Sn", "4c", 0.2491, 0.25, 0.8975]], "relaxed_in": "r²SCAN", "starting_structure": "a calculated one from the Materials Project"}, "values": {"host_band_gap_eV": 0.36, "stable_charges": [1, 0], "transition_levels": [{"charges": "+1/0", "above_valence_band_eV": 0.23, "below_conduction_band_eV": 0.14}], "formation_energy_with_fermi_level_at_valence_band_top_eV": {"+1": 0.88, "0": 1.11, "-1": 1.79}, "formation_energy_with_fermi_level_in_mid_gap_eV": 1.06, "growth_for_these_energies": {"favours_the_defect": "most", "chemical_potentials_from_elements_at_0_K_eV": {"N": -2.0, "Sn": -2.31}, "in_equilibrium_with": ["solid Ba₆Sn₂N from Alexandria"]}, "unpaired_electrons": {"+1": 0, "0": 1}}, "ground_state": {"method": "r²SCAN", "program": "our DFT code", "energy_above_hull_meV_per_atom": 0, "magnetic_order": "none"}, "notes_on_the_results": {"notes": ["Charges from +1 to −1 were calculated, in a supercell of 48 atoms whose images lie 13.8 Å apart. There, at one mean-value k-point, away from Γ, VASP relaxed eleven defect structures with PBEsol, and then, with r²SCAN, the best at each charge that the defect held. A relaxation stops, often at its first step in the second functional, once it is predicted to gain under 4 meV more in the first or 8 meV in the second, and that gain is counted. One that runs out of steps may have up to 50 meV left. The size correction (after Kumagai and Oba) uses a static permittivity of 23 to 30 by axis, from our DFT code's perturbation theory with r²SCAN. That functional gives this crystal a direct gap of only 0.25 eV, so the permittivity is a rough one, from a coarse k-mesh that avoids the points of high symmetry.", "Aligned by the mean electrostatic potential, HSE06's valence-band top lies 0.15 eV below r²SCAN's, and its conduction-band bottom 0.01 eV below r²SCAN's, whose gap is 0.22 eV with the supercell's settings. These values leave out spin–orbit coupling, which hardly changes the ground state's gap. Unless it is said below, a deep level stays put while those edges move, so its depth changes by that edge's shift.", "No negative state was found to be stable in the gap (though the crossing (0/−1) lies only 0.32 eV inside the conduction band).", "At a charge of +1, it has 5 Ba at 2.63 to 2.73 Å, where Sn had 9 Ba at 3.49 to 4.20 Å (of which 5 Ba are now 5.59 to 5.70 Å away), and lies 2.3 Å off the site. At a charge of 0, with one unpaired electron and 42% of the atoms' spin on one N and one Ba, it has 5 Ba at 2.57 to 2.71 Å, where Sn had 9 Ba at 3.49 to 4.20 Å (of which 5 Ba are now 5.59 to 5.82 Å away), and lies 2.4 Å off the site.", "At a charge of +1 and 0 it has moved so far that it is really an interstitial beside a vacancy. Only the nearest neighbours are listed, so longer bonds may be left out.", "The remaining notes are on the crystal's structure and ground state.", "In r²SCAN, a gap as narrow as this crystal's is often half the real one, or less."], "on_the_method": {"known_error": "Twenty donors' levels were 0.15 eV from measured ones on average, but the seven deeper than 0.1 eV were 0.4 off and the worst 1.4; formation energies were 0.5 eV off for Schottky and Frenkel pairs, nearly all in halides, and a like calculation of neutral oxygen vacancies was 0.8 eV off."}}, "run_times": {"this_property": ["Our DFT code, r²SCAN single point, 2 runs (12 atoms): 11 s (24 k-points) and 22 s (90 k-points) on 4 vCPUs (AMD EPYC).", "Our DFT code, HSE06 single point with band energies, 2 runs (12 atoms, 45 k-points): 2.4 min (bands at 3 k-points) and 3.1 min (bands at 7 k-points) on 32 vCPUs (AMD EPYC).", "Our DFT code, r²SCAN single point with band energies (12 atoms, 54 k-points, bands at 4 k-points): 16 s on 4 vCPUs (AMD EPYC).", "Our DFT code, r²SCAN DFPT permittivity and Born charges with their ground state (12 atoms, 16 k-points): 3.3 min on 16 vCPUs (AMD EPYC).", "Our DFT code, r²SCAN DFPT Γ-point phonons with their ground state (12 atoms, 16 k-points): 5.2 min on 16 vCPUs (AMD EPYC).", "pydefect, finite-size charge corrections, 10 runs: 2 s each on 4 vCPUs (Intel Xeon), summing to 20 s.", "Its runs, timed or not, include those on the perfect crystal, and any on an element, but not those behind its hull of competing phases."]}}